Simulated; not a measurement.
{"formula": "CaPtO3", "space_group": "Cmcm", "property": "relaxed structure and ground state", "method": {"name": "PBEsol", "program": "dft", "in_general": "The crystal is relaxed with density functional theory in a plane-wave PAW code, using PBEsol, a GGA functional, with spin. DFT starts from a learned potential's guess (PET-MAD or PET-OMat) where that lies near the starting structure, and from the starting structure too where the guess goes far. A few collinear magnetic orders are tried wherever a moment survives, and the relaxation keeps the starting symmetry unless such an order lowers it. All this is at 0 K, for perfectly ordered crystals, without zero-point energy, spin–orbit coupling, a Hubbard U or long-range dispersion forces."}, "values": {"volume_Å3_per_atom": 11.28, "density_g_per_cm3": 8.33, "formation_energy_eV_per_atom": -1.679, "band_gap_eV": 1.22, "least_direct_gap_eV": 1.33, "magnetic_order": "none"}, "structure": {"cell": {"a": 3.14, "b": 9.82, "c": 7.319}, "sites": [["Ca", "4c", 0, 0.2493, 0.25], ["Pt", "4a", 0, 0, 0], ["O", "4c", 0, 0.9159, 0.25], ["O", "8f", 0, 0.3718, 0.5464]], "relaxed_in": "PBEsol", "starting_structure": "a measured one from the Crystallography Open Database", "before_relaxation": {"space_group": "Cmcm", "cell": {"a": 3.126, "b": 9.92, "c": 7.351}, "sites": [["Ca", "4c", 0, 0.25, 0.25], ["Pt", "4a", 0, 0, 0], ["O", "4c", 0, 0.9253, 0.25], ["O", "8f", 0, 0.377, 0.5451]]}}, "measured": ["Measured at an unlisted temperature: a = 3.126 Å, b = 9.920 Å and c = 7.351 Å (Ohgushi et al., Physics and Chemistry of Minerals, 2008; COD 9010961). That crystal was made under high pressure. The relaxed volume is 1.0% smaller. In the measured cell, the relaxed fractional coordinates put every atom within 0.10 Å of its measured place."], "notes_on_the_results": {"notes": ["Relaxed CaPtO₃: space group Cmcm, 10 atoms in the primitive cell, 11.28 Å³ per atom, 8.33 g/cm³", "Neighbours: Ca has 8 O (2 at 2.27, 4 at 2.47 and 2 at 2.48 Å) [1 more O at 3.27 Å]. Pt has 6 O (2 at 2.01 and 4 at 2.04 Å) [PtO₆ octahedron, angles 79 to 101°]. O1 has 2 Pt at 2.01 Å (131° apart) and 2 Ca at 2.27 Å. O2 has 2 Pt at 2.04 Å (101° apart) and 3 Ca (2 at 2.47 and 1 at 2.48 Å). The shortest Ca–Pt distance is 3.06 Å, Ca–Ca 3.14 Å and Pt–Pt 3.14 Å.", "Formation energy: −1.679 eV per atom, from fcc Ca (space group Fm-3m), fcc Pt (space group Fm-3m) and O₂ molecules.", "Magnetism: no moments survive from a start with parallel spins.", "Band gap (PBEsol): 1.22 eV, indirect, from a point near k = (0.45, 1, 0) to a point near k = (0.34, 1, 0.31). The least direct gap is 1.33 eV, at a point near k = (0.37, 1, 0). Here k is in the reciprocal axes of the conventional cell."]}, "run_times": {"this_calculation": ["PBEsol single point, 2 runs (10 atoms): 6 s (96 k-points, spin-polarised) and 6 s (400 k-points) on 4 vCPUs (AMD EPYC).", "PBEsol relaxation (10 atoms, 96 k-points, 6 steps): 6 s on 4 vCPUs (AMD EPYC).", "PBEsol single point with band energies, 2 runs (10 atoms, 96 k-points): 4 s (bands at 24 k-points) and 6 s (bands at 101 k-points) on 4 vCPUs (AMD EPYC).", "Together these used 1.9 vCPU-minutes."]}}